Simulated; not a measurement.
{"formula": "Y4In2O", "space_group": "P2_1/m", "property": "relaxed structure and formation energy", "method": {"name": "r²SCAN", "program": "dft", "known_error": "On alloys and other crystals with few anions or none in our tests, it missed measured formation enthalpies by 0.05 eV per atom and volumes by 1.5% on average. Its competing phases and elements may have used one too. Put on one zero, their energies agreed within 0.13 meV per atom in nine of ten, but about one magnetic run in fifty ended in another state."}, "notes": ["A learned potential took the relaxation's first steps, and DFT finished it. No distortion of lower symmetry was looked for, except any that an order of spins or orbitals brings, so the crystal may be unstable against one.", "The hull is built from a list of measured and predicted phases of these elements, in the same method. Most of those were relaxed by a learned potential and then loosely by DFT, which in a few left the potential's cell as it was.", "In our tests the cohesive energies of 22 transition metals missed by 0.4 eV per atom on average, and a compound carries its elements' errors in proportion.", "The states at the Fermi level are averaged over about 0.1 eV.", "A label such as Y1 counts that element's sites, in the structure's order.", "The formation energy is relative to hcp Y (ferromagnetic in r²SCAN, unlike the real metal; the moments lower it by about 40 meV per atom), tetragonal In and O₂ molecules.", "Our list of phases has no other structure of this formula, so none was compared."], "caution": "Some of these results are doubtful; see the notes after them.", "structure": {"cell": {"a": 6.37, "b": 6.851, "c": 9.068, "beta": 110.67}, "sites": [["Y", "2e", 0.0807, 0.25, 0.3513], ["Y", "2e", 0.1311, 0.25, 0.9497], ["Y", "4f", 0.464, 0.5024, 0.7236], ["In", "2e", 0.6926, 0.25, 0.0268], ["In", "2e", 0.8115, 0.25, 0.5873], ["O", "2e", 0.2984, 0.25, 0.208]], "relaxed_in": "r²SCAN", "before_relaxation": {"source": "a calculated one from the Alexandria database", "space_group": "P2_1/m", "cell": {"a": 6.395, "b": 6.876, "c": 9.06, "beta": 110.23}, "sites": [["Y", "2e", 0.0796, 0.25, 0.3508], ["Y", "2e", 0.1356, 0.25, 0.9507], ["Y", "4f", 0.4593, 0.5017, 0.7206], ["In", "2e", 0.6934, 0.25, 0.0249], ["In", "2e", 0.8138, 0.25, 0.5898], ["O", "2e", 0.3018, 0.25, 0.2086]]}}, "values": {"formation_energy_eV_per_atom": -1.305, "energy_above_hull_meV_per_atom": 40, "cohesive_energy_eV_per_atom": 4.75, "band_gap_eV": 0.0, "states_at_fermi_level_per_eV_per_atom": 0.33, "unenhanced_sommerfeld_coefficient_mJ_per_K2_per_mol_of_atoms": 0.77, "density_g_per_cm3": 5.39, "volume_Å3_per_atom": 26.45, "magnetic_order": "ferromagnetic", "kind_of_order_is_decided_in_this_method": true, "net_moment_μB_per_formula_unit": 0.25, "dimensions_of_bonding": 3, "is_polar": false, "nearest_neighbours_Å": {"Y–O": 2.2, "Y–In": 3.1}, "neighbours": {"Y1": "1 O at 2.21 Å, 4 In (1 at 3.10, 1 at 3.18 and 2 at 3.50 Å) and 7 Y at 3.62 to 3.81 Å", "Y2": "1 O at 2.20 Å, 5 In at 3.11 to 3.59 Å and 2 Y at 3.59 Å", "Y3": "1 O at 2.21 Å, 4 In at 3.14 to 3.37 Å and 7 Y at 3.39 to 3.84 Å", "In1": "9 Y at 3.10 to 3.59 Å", "In2": "8 Y at 3.18 to 3.50 Å", "O": "4 Y (1 at 2.20 and 3 at 2.21 Å) [OY₄ tetrahedron, angles 100 to 117°]"}, "lowest_mixture_of_other_formulas": [{"formula": "Y3In2", "space_group": "I4/mcm", "share_of_atoms": 0.476, "formation_energy_eV_per_atom": -0.592, "structure_is_by_analogy": true}, {"formula": "Y2In", "space_group": "P6_3/mmc", "share_of_atoms": 0.286, "formation_energy_eV_per_atom": -0.495, "structure_is_from": "the Materials Project"}, {"formula": "Y2O3", "space_group": "Ia-3", "share_of_atoms": 0.238, "formation_energy_eV_per_atom": -3.871, "structure_is_from": "the Materials Project"}], "energy_above_that_mixture_meV_per_atom": 40}, "notes_on_the_results": {"notes": ["The relaxed crystal is itself among the listed phases, one from Alexandria.", "DFT often gives a metal weak moments that the real one lacks, so this one's may not be real."]}, "run_times": {"relaxation_and_ground_state": ["The learned potential PET-MAD, first guess at the structure, which DFT may not use (14 atoms): 8 s on 4 vCPUs (AMD EPYC).", "r²SCAN single point, 2 runs (14 atoms): 15 s (90 k-points, light settings) and 30 s (24 k-points, spin-polarised) on 4 vCPUs (AMD EPYC).", "r²SCAN single point, 10 runs (14 atoms): from 12 s to 49 s (both of those: 90 k-points, spin-polarised, light settings) on 16 vCPUs (AMD EPYC), summing to 4.3 min.", "r²SCAN relaxation, 3 runs (14 atoms): from 13 s (96 k-points, 5 steps) to 47 s (96 k-points, spin-polarised, 6 steps) on 16 vCPUs (AMD EPYC), summing to 84 s.", "r²SCAN single point with band energies (14 atoms, 252 k-points, bands at 201 k-points, spin-polarised): 59 s on 16 vCPUs (AMD EPYC).", "Together these used 1.8 vCPU-hours."]}}